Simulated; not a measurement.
{"formula": "Hg(SeH)Br", "space_group": "Cm", "property": "relaxed structure and formation energy", "method": {"name": "r²SCAN+rVV10", "program": "dft", "known_error": "On molecular and organic crystals with hydrogen in our tests, none with a Hubbard U, it put 14 formation energies 0.1 eV per atom below their measured enthalpies, and made volumes 5% too small, on average. Its competing phases and elements may have used any of our builds. Put on one zero, their energies agreed within 0.13 meV per atom in nine of ten, but about one magnetic run in fifty ended in another state."}, "notes": ["A learned potential took the relaxation's first steps, and DFT finished it. No distortion of lower symmetry was looked for, except any that an order of spins or orbitals brings, so the crystal may be unstable against one.", "The values with spin–orbit coupling rest on a further run, with no atom moved. All the others leave it out.", "The hull is built from a list of measured and predicted phases of these elements, in the same method. Most of those were relaxed by a learned potential and then loosely by DFT, which in a few left the potential's cell as it was.", "The formation energy leaves out zero-point energy, which matters with so much hydrogen.", "Our list of phases has no other structure of this formula, so none was compared.", "The gap in r²SCAN+rVV10 is typically 20 to 30% too narrow, by our tests."], "structure": {"cell": {"a": 7.767, "b": 4.181, "c": 7.368, "beta": 123.69}, "sites": [["Hg", "2a", 0, 0, 0], ["H", "2a", 0.3022, 0, 0.607], ["Se", "2a", 0.2733, 0, 0.7905], ["Br", "2a", 0.3781, 0, 0.3236]], "relaxed_in": "r²SCAN+rVV10", "before_relaxation": {"source": "a calculated one from the Alexandria database", "space_group": "Cm", "cell": {"a": 8.963, "b": 4.315, "c": 7.606, "beta": 125.49}, "sites": [["Hg", "2a", 0, 0, 0], ["H", "2a", 0.3052, 0, 0.6222], ["Se", "2a", 0.2927, 0, 0.8117], ["Br", "2a", 0.3397, 0, 0.3244]]}}, "values": {"formation_energy_eV_per_atom": -0.242, "energy_above_hull_meV_per_atom": 72, "cohesive_energy_eV_per_atom": 2.06, "band_gap_eV": 1.47, "gap_is_direct": false, "least_direct_gap_eV": 1.54, "density_g_per_cm3": 6.01, "volume_Å3_per_atom": 24.88, "magnetic_order": "none", "formation_energy_with_spin_orbit_eV_per_atom": -0.244, "band_gap_with_spin_orbit_eV": 1.46, "least_direct_gap_with_spin_orbit_eV": 1.51, "dimensions_of_bonding": 1, "is_polar": true, "nearest_neighbours_Å": {"H–Se": 1.49, "H–Br": 2.46, "Hg–Br": 2.56}, "neighbours": {"Hg": "1 Br at 2.56 Å and 3 Se (2 at 2.61 and 1 at 3.24 Å) [HgBrSe₂ trigonal plane]", "H": "1 Se at 1.49 Å, facing 1 Br at 2.46 Å (Se–H···Br 176°)", "Se": "1 H at 1.49 Å and 3 Hg (2 at 2.61 and 1 at 3.24 Å, the nearest two 106° apart)", "Br": "1 H at 2.46 Å (bonded to another atom) and 1 Hg at 2.56 Å"}, "lowest_mixture_of_other_formulas": [{"formula": "Hg3Se2Br2", "space_group": "C2/m", "share_of_atoms": 0.583, "formation_energy_eV_per_atom": -0.441, "structure_is_from": "the Materials Project"}, {"formula": "H3SeBr", "space_group": "R3m", "share_of_atoms": 0.417, "formation_energy_eV_per_atom": -0.138, "structure_is_from": "Alexandria"}], "energy_above_that_mixture_meV_per_atom": 72}, "notes_on_the_results": {"notes": ["Through its 3 Se and 1 Br, Hg shares corners with 6 Hg (Hg–Se–Hg 97 to 106°).", "The strongest bonds, judged by their lengths, form chains, and the shortest contact between those is H–Br at 2.46 Å. Between atoms other than H it is Hg–Se at 3.24 Å.", "The formation energy is relative to solid Hg, H₂ molecules, trigonal Se and solid Br₂.", "No moments survive from a start with parallel spins.", "The band gap is indirect, from the zone-boundary point k = (1, 0, −1) to Γ. The least direct gap lies at Γ. Here k is in the reciprocal axes of the conventional cell."]}, "run_times": {"relaxation_and_ground_state": ["The learned potential PET-MAD, first guess at the structure, which DFT may not use (4 atoms): 14 s on 4 vCPUs (AMD EPYC).", "r²SCAN+rVV10 single point, 2 runs (4 atoms): 7 s (60 k-points) and 12 s (81 k-points, spin-polarised) on 4 vCPUs (Intel Xeon).", "r²SCAN+rVV10 relaxation, 2 runs (4 atoms): 13 s (108 k-points, 6 steps) and 26 s (81 k-points, 9 steps) on 4 vCPUs (Intel Xeon).", "r²SCAN+rVV10 relaxation (4 atoms, 405 k-points, 6 steps): 21 s on 16 vCPUs (Intel Xeon).", "r²SCAN+rVV10 single point with band energies, 2 runs (4 atoms, 108 k-points): 8 s (bands at 21 k-points) and 13 s (bands at 173 k-points) on 4 vCPUs (Intel Xeon).", "r²SCAN+rVV10+SOC single point with band energies (4 atoms, 60 k-points, bands at 11 k-points): 15 s on 4 vCPUs (Intel Xeon).", "Together these used 13 vCPU-minutes."]}}